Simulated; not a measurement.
{"material": "amorphous Hf₂Sc₂O₇ on 4H-SiC", "family": "amorphous insulators on GaN and silicon carbide", "design": {"channel": "4H-SiC", "host": "Sc", "guest": "Hf", "share": 0.5, "nitrogen": 0}, "what": "one cell of amorphous Hf₂Sc₂O₇", "formula": "Hf18Sc18O63", "method": "Quenched from the melt with the learned potential PET-MAD, which also gave the vibrations, and relaxed with its cell in r²SCAN (our DFT code). The gap with vibrations is from one snapshot, so its difference from the gap at rest is noisy. A gap is at Γ. It passes over one filled level for every 20 anions, and up to as many empty ones that are spread over fewer than ten atoms. The optical permittivity is from r²SCAN in VASP.", "check_against_measurements": {"summary": "Barriers for holes were compared with 18 photoemission values from three groups, mostly of simple oxides on GaN. A change of insulator within one group's values was 0.63 eV off, against 1.03 eV for predicting no change, but among the metal oxides alone it was hardly better than predicting no change. Barriers for electrons failed the same check (1.6 eV off, no better than no change), and oxynitrides, the interface's own dipole and the other properties are unchecked.", "properties": {"barrier for holes": {"bar": "missed, with an error in a change of 0.63 eV, where 0.5 was allowed and predicting no change gives 1.03", "least_change_taken_as_resolved": "0.65 eV"}}, "failed": {"barrier for electrons": "an error in a change of 1.63 eV, against a bar of 0.50 and 1.60 for predicting no change"}}, "known_limit": "Against 12 measured cases on GaN and SiC, ten of this method's conduction edges were within about 0.8 eV, as often high as low. MgO's was about 3 eV too low, and that of an oxide of Al and Ti 1.5 eV too high. So a change in the barrier for electrons between insulators was no better than predicting none.", "caveats": ["By our own rule, a cell is partly crystallised if its cations' strongest Bragg peak is over half a perfect crystal's. Glassy ones have 0.15 to 0.4 of it, and some lie between.", "The hybrid's gaps of these glasses can miss those of real films by about 2 eV either way. Silica's is 9.9 eV against a measured 8.9 (Afanas'ev and Stesmans, 2000), and MgO's barriers on GaN are 2.3 eV for holes and 0.1 for electrons, against a measured 1.2 and 2.8 (Supardan and colleagues, 2019)."], "quench_ps": 13.8, "partly_crystallised": false, "density_g_cm3": 6.591, "optical_permittivity_zz": 4.116, "gap_ev": {"r2scan": 4.543, "hse06": 5.732, "dielectric_dependent_pbe0": 6.428, "dielectric_dependent_pbe0_with_vibrations": 6.025}, "cations": {"Hf": {"anions_around": 6.389, "median_bond_angstrom": 2.104}, "Sc": {"anions_around": 5.667, "median_bond_angstrom": 2.084}}, "largest_force_left_ev_angstrom": 0.047, "structure_from_learned_potential": {"lattice_angstrom": [[10.849, 0.0, 0.0], [0.0, 10.849, 0.0], [0.0, 0.0, 10.849]], "sites_fractional": [["O", 0.8579, 0.7753, 0.0195], ["Hf", 0.1279, 0.039, 0.8901], ["Hf", 0.3501, 0.8573, 0.9855], ["O", 0.0599, 0.975, 0.352], ["O", 0.9484, 0.7567, 0.2456], ["O", 0.061, 0.2578, 0.4346], ["O", 0.8593, 0.8024, 0.5022], ["Hf", 0.8651, 0.9603, 0.959], ["O", 0.1716, 0.6989, 0.3996], ["O", 0.6212, 0.0527, 0.6433], ["Sc", 0.4148, 0.1691, 0.8546], ["O", 0.2512, 0.4336, 0.8094], ["O", 0.7288, 0.2678, 0.481], ["O", 0.2808, 0.3701, 0.5677], ["O", 0.8421, 0.5113, 0.2648], ["Hf", 0.2519, 0.6238, 0.2448], ["O", 0.8202, 0.0731, 0.3475], ["O", 0.9838, 0.9081, 0.8245], ["Sc", 0.2191, 0.9758, 0.2404], ["O", 0.1923, 0.4572, 0.333], ["O", 0.6881, 0.99, 0.9074], ["Hf", 0.7968, 0.6764, 0.1832], ["O", 0.5392, 0.4608, 0.9892], ["O", 0.2446, 0.3949, 0.0734], ["Sc", 0.0539, 0.7693, 0.0853], ["O", 0.5889, 0.2217, 0.841], ["O", 0.1277, 0.8599, 0.5754], ["O", 0.272, 0.0209, 0.0565], ["Sc", 0.888, 0.608, 0.8985], ["Sc", 0.9087, 0.2726, 0.5635], ["Hf", 0.9578, 0.101, 0.2242], ["Sc", 0.4952, 0.3848, 0.1742], ["O", 0.4121, 0.1733, 0.6726], ["O", 0.2104, 0.8697, 0.8624], ["O", 0.9469, 0.6638, 0.7132], ["O", 0.4599, 0.2193, 0.0407], ["O", 0.0276, 0.3061, 0.7014], ["Hf", 0.6505, 0.1447, 0.3297], ["O", 0.4395, 0.9942, 0.8826], ["O", 0.4237, 0.5615, 0.1971], ["O", 0.5159, 0.2015, 0.4578], ["Sc", 0.9165, 0.2917, 0.8451], ["Hf", 0.1719, 0.5147, 0.9591], ["O", 0.2245, 0.8053, 0.1575], ["Sc", 0.0905, 0.0462, 0.5454], ["Sc", 0.4854, 0.6349, 0.0211], ["Hf", 0.5596, 0.9032, 0.7701], ["O", 0.1517, 0.1551, 0.2188], ["Sc", 0.7682, 0.9676, 0.5357], ["Sc", 0.2033, 0.2724, 0.713], ["O", 0.6047, 0.9772, 0.4184], ["Hf", 0.3088, 0.7532, 0.5258], ["O", 0.9819, 0.4452, 0.9363], ["O", 0.5291, 0.4109, 0.7019], ["Sc", 0.011, 0.4203, 0.3326], ["Sc", 0.5209, 0.8836, 0.2668], ["O", 0.8156, 0.0833, 0.0961], ["O", 0.4947, 0.7611, 0.867], ["O", 0.3086, 0.6502, 0.9849], ["O", 0.104, 0.591, 0.1378], ["Sc", 0.0178, 0.8033, 0.4105], ["Hf", 0.6436, 0.1459, 0.0263], ["O", 0.7056, 0.8289, 0.6815], ["Sc", 0.3585, 0.5021, 0.6697], ["O", 0.91, 0.0785, 0.58], ["Hf", 0.2788, 0.2203, 0.0983], ["O", 0.4823, 0.808, 0.1026], ["Sc", 0.8137, 0.3851, 0.1185], ["Hf", 0.6015, 0.2392, 0.6354], ["O", 0.7678, 0.5552, 0.042], ["Hf", 0.7839, 0.6765, 0.6269], ["Hf", 0.4303, 0.0466, 0.5137], ["Hf", 0.0965, 0.7703, 0.7461], ["O", 0.6809, 0.5936, 0.5012], ["O", 0.4209, 0.6061, 0.5321], ["O", 0.4224, 0.8843, 0.615], ["O", 0.3675, 0.2768, 0.2599], ["Hf", 0.2473, 0.2886, 0.406], ["O", 0.6658, 0.2759, 0.1818], ["O", 0.1551, 0.0849, 0.7157], ["Sc", 0.7414, 0.4454, 0.4171], ["O", 0.9642, 0.1278, 0.9077], ["O", 0.9135, 0.4459, 0.4858], ["O", 0.0243, 0.9652, 0.0837], ["O", 0.7613, 0.3025, 0.9627], ["Hf", 0.6473, 0.4146, 0.8475], ["O", 0.9408, 0.2886, 0.2099], ["O", 0.5846, 0.0472, 0.1811], ["O", 0.649, 0.73, 0.2706], ["O", 0.5811, 0.4455, 0.3266], ["O", 0.3716, 0.9807, 0.3414], ["O", 0.2317, 0.2021, 0.9049], ["O", 0.3992, 0.7468, 0.3511], ["Sc", 0.5291, 0.6143, 0.3759], ["O", 0.0669, 0.6757, 0.9159], ["O", 0.7387, 0.5674, 0.7856], ["O", 0.256, 0.1191, 0.4893], ["O", 0.2404, 0.6644, 0.6784], ["O", 0.7726, 0.3096, 0.7143]]}, "structure_after_r2scan": {"lattice_angstrom": [[10.983, -0.28, 0.198], [-0.28, 10.804, 0.047], [0.198, 0.047, 10.691]], "sites_fractional": [["O", 0.8544, 0.7751, 0.0193], ["Hf", 0.1129, 0.0407, 0.8773], ["Hf", 0.3434, 0.8672, 0.0043], ["O", 0.0559, 0.9725, 0.3515], ["O", 0.9424, 0.7596, 0.2461], ["O", 0.0737, 0.2393, 0.4539], ["O", 0.8638, 0.8111, 0.5053], ["Hf", 0.8565, 0.9601, 0.9554], ["O", 0.1739, 0.6982, 0.3971], ["O", 0.6211, 0.0547, 0.6405], ["Sc", 0.4147, 0.1671, 0.8513], ["O", 0.2475, 0.444, 0.8194], ["O", 0.7395, 0.2649, 0.4727], ["O", 0.2884, 0.3738, 0.5721], ["O", 0.8485, 0.5122, 0.2516], ["Hf", 0.2632, 0.6248, 0.2356], ["O", 0.8241, 0.0656, 0.3483], ["O", 0.9823, 0.9057, 0.82], ["Sc", 0.2301, 0.9872, 0.2714], ["O", 0.2037, 0.4601, 0.3314], ["O", 0.6866, 0.9883, 0.9049], ["Hf", 0.7925, 0.675, 0.182], ["O", 0.5312, 0.4647, 0.979], ["O", 0.2026, 0.38, 0.0788], ["Sc", 0.0542, 0.7769, 0.0898], ["O", 0.5884, 0.2194, 0.831], ["O", 0.1311, 0.8644, 0.5737], ["O", 0.3038, 0.0259, 0.0962], ["Sc", 0.883, 0.6123, 0.8986], ["Sc", 0.9174, 0.2782, 0.5558], ["Hf", 0.9609, 0.098, 0.2187], ["Sc", 0.5107, 0.3829, 0.1707], ["O", 0.4119, 0.1681, 0.6676], ["O", 0.2065, 0.879, 0.8767], ["O", 0.9474, 0.6695, 0.7112], ["O", 0.4642, 0.2267, 0.0372], ["O", 0.0266, 0.3238, 0.7027], ["Hf", 0.6603, 0.1393, 0.3253], ["O", 0.4481, 0.9971, 0.8954], ["O", 0.4289, 0.5465, 0.191], ["O", 0.526, 0.198, 0.4488], ["Sc", 0.9032, 0.2914, 0.8374], ["Hf", 0.1543, 0.5116, 0.9704], ["O", 0.2166, 0.8155, 0.1684], ["Sc", 0.0854, 0.0554, 0.5358], ["Sc", 0.4745, 0.6338, 0.0168], ["Hf", 0.5498, 0.8994, 0.7673], ["O", 0.1507, 0.156, 0.2247], ["Sc", 0.7699, 0.9711, 0.5338], ["Sc", 0.1956, 0.2871, 0.7204], ["O", 0.602, 0.9727, 0.418], ["Hf", 0.3124, 0.7591, 0.5137], ["O", 0.9643, 0.4419, 0.9479], ["O", 0.5286, 0.4099, 0.6981], ["Sc", 0.0244, 0.4435, 0.2951], ["Sc", 0.5213, 0.8721, 0.2718], ["O", 0.812, 0.0787, 0.0962], ["O", 0.4746, 0.7554, 0.8645], ["O", 0.2922, 0.6449, 0.0201], ["O", 0.0897, 0.5852, 0.1555], ["Sc", 0.0225, 0.7972, 0.4122], ["Hf", 0.6359, 0.1394, 0.0223], ["O", 0.6965, 0.8281, 0.6814], ["Sc", 0.3652, 0.513, 0.6751], ["O", 0.9077, 0.0832, 0.5855], ["Hf", 0.2805, 0.2218, 0.1017], ["O", 0.4762, 0.8037, 0.1042], ["Sc", 0.8255, 0.3835, 0.1058], ["Hf", 0.6065, 0.24, 0.6285], ["O", 0.7594, 0.5511, 0.0417], ["Hf", 0.784, 0.6835, 0.629], ["Hf", 0.4321, 0.0451, 0.5177], ["Hf", 0.1027, 0.7709, 0.7444], ["O", 0.6956, 0.589, 0.5006], ["O", 0.437, 0.6266, 0.5464], ["O", 0.4199, 0.8871, 0.628], ["O", 0.3682, 0.2844, 0.2571], ["Hf", 0.2478, 0.2945, 0.4088], ["O", 0.6712, 0.2702, 0.1787], ["O", 0.1501, 0.0997, 0.7047], ["Sc", 0.7568, 0.4447, 0.4108], ["O", 0.9544, 0.1289, 0.8958], ["O", 0.9328, 0.4432, 0.4604], ["O", 0.0239, 0.9731, 0.0716], ["O", 0.7506, 0.301, 0.9569], ["Hf", 0.6426, 0.4149, 0.8434], ["O", 0.945, 0.2872, 0.2075], ["O", 0.5759, 0.0417, 0.1826], ["O", 0.6479, 0.7309, 0.273], ["O", 0.5968, 0.4463, 0.3233], ["O", 0.3643, 0.9267, 0.3808], ["O", 0.2346, 0.191, 0.9089], ["O", 0.401, 0.7163, 0.3415], ["Sc", 0.5372, 0.6039, 0.3825], ["O", 0.063, 0.6742, 0.9209], ["O", 0.7362, 0.5734, 0.7877], ["O", 0.2664, 0.1104, 0.4587], ["O", 0.2388, 0.6681, 0.6749], ["O", 0.7736, 0.3193, 0.704]]}, "run_times": ["r²SCAN and HSE06 on the channel's crystal in our DFT code (8 atoms): 8 s on 16 vCPUs (Intel Xeon).", "melt, quench and vibrations of the glass with PET-MAD, 6 runs (99 atoms): 1,914 to 2,050 s each on 4 vCPUs (AMD EPYC).", "r²SCAN relaxation of the glass in our DFT code, 6 runs (99 atoms): 105 to 473 s each on 16 vCPUs (AMD EPYC, Intel Xeon).", "levels of the glass in our DFT code, once with HSE06 and twice with dielectric-dependent PBE0, 6 runs (99 atoms): 345 to 867 s each on 16 vCPUs (AMD EPYC, Intel Xeon).", "melt and quench of the insulator on the channel with PET-MAD, 10 runs (279 atoms): 714 to 1,307 s each on 16 vCPUs (AMD EPYC, Intel Xeon).", "r²SCAN relaxation of the stack in our DFT code, 10 runs (375 atoms): 202 to 486 s each on 16 vCPUs (AMD EPYC)."]}